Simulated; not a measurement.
{"formula": "Ca2NCl", "space_group": "R-3m", "property": "electronic permittivity and Born charges", "method": {"name": "HSE06 perturbation theory, with the ions held, on the structure from r²SCAN", "program": "our DFT code", "known_error": "In our tests of HSE06 on 19 crystals without moments, the electronic permittivity was typically 2% from the measured one, and at worst 35% too low."}, "notes": ["The indices and the reflectance, at normal incidence, hold well below the gap and above the vibrations, and the polarisability is by Clausius and Mossotti's relation. A single permittivity is a mean over directions, and the single index and the reflectance follow from the mean electronic permittivity. The principal indices are listed lowest first, and the birefringence is their spread.", "Tensors have x along a and y in the plane of a and b, and a Born tensor is that of the atom at its site's listed position, with a row for each direction of the field.", "The structure's stability wasn't tested in HSE06.", "The remaining notes are on the crystal's structure and ground state.", "The gap in r²SCAN is typically 20 to 30% too narrow, by our tests."], "caution": "Some of these results are doubtful; see the notes after them.", "values": {"electronic_permittivity": 4.08, "refractive_index": 2.02, "principal_refractive_indices": [1.984, 2.038, 2.038], "birefringence": 0.055, "reflectance_below_the_gap": 0.114, "electronic_polarisability_Å3_per_formula_unit": 9.16, "electronic_permittivity_tensor": [[4.16, 0, 0], [0, 4.16, 0], [0, 0, 3.94]], "born_charges_e": [{"site": "Ca", "mean": 2.16, "tensor": [[2.25, 0, 0], [0, 2.25, 0], [0, 0, 1.98]]}, {"site": "N", "mean": -2.94, "tensor": [[-3.31, 0, 0], [0, -3.31, 0], [0, 0, -2.21]]}, {"site": "Cl", "mean": -1.38, "tensor": [[-1.2, 0, 0], [0, -1.2, 0], [0, 0, -1.75]]}]}, "structure": {"cell": {"a": 3.647, "c": 19.728}, "sites": [["Ca", "6c", 0, 0, 0.2713], ["N", "3a", 0, 0, 0], ["Cl", "3b", 0, 0, 0.5]], "relaxed_in": "r²SCAN", "starting_structure": "a calculated one from the Materials Project"}, "ground_state": {"method": "r²SCAN", "program": "our DFT code", "energy_above_hull_meV_per_atom": 0, "magnetic_order": "none"}, "notes_on_the_results": {"notes": ["Those differ slightly, which adds to the error of any difference between the runs, and can by itself fail a check.", "The field's first k-mesh was too coarse, so HSE06's response is from a finer one.", "The remaining notes are on the crystal's structure and ground state.", "An estimate puts this formula's other structure higher. It rests on a stored DFT result in ABINIT's r²SCAN, shifted by a fit to the scale of our DFT code's r²SCAN. Only the shift depends on a structure that a learned potential relaxed."]}, "run_times": {"this_property": ["Our DFT code, HSE06 single point (4 atoms, 64 k-points): 5 s on 16 vCPUs (AMD EPYC).", "Our DFT code, HSE06 DFPT permittivity and Born charges with their ground state (4 atoms, 64 k-points): 2.1 min on 16 vCPUs (AMD EPYC).", "Our DFT code, HSE06 DFPT permittivity and Born charges with their ground state (4 atoms, 256 k-points, further k-points of its own for the field's response): 30 s on 16 vCPUs (AMD EPYC).", "Together these used 43 vCPU-minutes."]}}